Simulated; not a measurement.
{"material": "Sc₃Si₅ on GaN(10-10)", "family": "contacts to nitride semiconductors", "design": {"semiconductor": "GaN", "face": "(10-10)", "contact": "Sc3Si5"}, "name": "Sc₃Si₅ on GaN(10-10)", "semiconductor": "GaN", "semiconductor_face": "(10-10)", "contact": "Sc3Si5", "contact_structure": "AlB₂ type with ordered vacancies", "contact_space_group": "P-62m", "spin": "none, so any magnetic order is left out", "terminating_element": null, "segregated_element": null, "method": "Periodic cells of alternating semiconductor and contact, each with two interfaces and its own orientation of the contact, which takes the strain. The learned potential PET-MAD chose each cell's endings and arrangement. Our DFT code then relaxed all but the semiconductor's middle in r²SCAN (PAW, 480 eV). A barrier joins r²SCAN's Fermi level to the bulk's HSE06 band edges through the electrostatic potential in that middle, with spin–orbit coupling in the valence edge. It and the interface energy are means of the cell's two interfaces. The interface energy is against the bulk semiconductor and the strained contact, whose strain energy is the learned potential's, at the chemical potentials given, which are in the middle of any range that is left free, and against the pure element for any added atoms. That with no reservoir has each cell at the potentials that favour it least, of those that the two crystals allow. A relaxation has settled once its forces are under 0.12 eV/Å and the next step promises under 0.03 eV, or once they are under 0.35 eV/Å and two steps have gained under 0.03 eV.", "check_against_measurements": {"summary": "This method failed its comparison with measurements on such contacts. Against published electron barriers of 13 contacts on GaN and AlN, it was 1.16 eV off (root mean square), though studies of n-type and p-type layers differ by more than that among themselves. Within one study, the difference between two contacts was 1.00 eV off, which is worse than the 0.42 eV of predicting none. AlGaN₂, BN, most compounds and interface energies are unchecked. That comparison came before the search was made to favour stoichiometric faces, and a rerun of most of its cases was still worse than predicting none. The calculated gaps of GaN and AlN are 3.15 and 5.61 eV, against a measured 3.43 (Liu et al., MRS Proceedings) and 6.02 (Physical Review B 82, 075208, 2010). So these values are this method's, and aren't known to be a real contact's.", "properties": {}}, "notes": ["every interface is clean and at 0 K; the search lets the outer 3 to 4 Å of each crystal mix, which for a reactive metal can take up most or all of the contact, as that may be only 11 Å thick", "the search is short and can miss the lowest arrangement, and the barriers have no image lowering or band bending", "the k-mesh is shifted to leave out the zone's centre, so states at a band's very edge aren't sampled; a negative barrier means that the Fermi level lies in the band, and its size is rough", "VASP supplied the band edges' small steps from the k-mesh to the true extrema, and the spin–orbit shift", "in choosing the cells, any more or less N than a stoichiometric face has was priced at whichever end of the semiconductor's range of chemical potentials favours it least"], "caution": "Some of these results are doubtful; see the notes after them.", "electron_barrier_eV": 0.85, "hole_barrier_eV": 2.3, "hse06_band_gap_eV": 3.15, "interface_energy_J_per_m2": -0.72, "interface_energy_with_no_reservoir_J_per_m2": 0.53, "values_are": "means over the cells", "cells_without_a_result": 0, "barrier_standard_error_eV": 0.71, "barrier_standard_error_is": "from the difference between a cell's two interfaces", "chemical_potentials_against_the_elements_eV": {"Ga": -0.65, "N": -0.65, "Sc": -0.86, "Si": -0.51}, "cells": [{"contact_face": "(0001)", "contact_strains_percent": [1.2, -4.8], "area_angstrom2": 33.1, "formula": "Ga28N32Sc12Si15", "electron_barrier_eV": 0.85, "hole_barrier_eV": 2.3, "interface_energy_J_per_m2": -0.72, "rough_electron_barriers_at_the_semiconductors_upper_and_lower_faces_from_the_field_in_its_middle_eV": [1.56, 0.14], "k_mesh": [6, 6, 1], "largest_force_eV_per_angstrom": 0.104, "relaxation_settled": true, "thickest_mixed_layer_angstrom": 1.2, "contact_atoms": 27, "contact_atoms_over_3.6_angstrom_from_the_semiconductors": 11, "structure_from_the_learned_potential": {"lattice_angstrom": [[3.188, 5.194, 0.0], [-3.188, 5.194, 0.0], [-1.76, 1.812, 34.279]], "species": ["Si", "Si", "Si", "Si", "Si", "Sc", "Sc", "N", "Sc", "N", "N", "Ga", "N", "Ga", "N", "Ga", "Ga", "N", "N", "Ga", "N", "N", "Ga", "Ga", "Ga", "N", "Ga", "N", "Ga", "N", "Ga", "N", "Ga", "N", "Ga", "N", "Ga", "N", "Ga", "N", "Ga", "N", "Ga", "N", "Ga", "N", "Ga", "N", "Ga", "N", "Ga", "N", "Ga", "N", "Ga", "N", "Ga", "Ga", "N", "N", "N", "Ga", "N", "Ga", "N", "N", "Ga", "Sc", "N", "Sc", "Sc", "Si", "Si", "Si", "Si", "Si", "Sc", "Sc", "Sc", "Si", "Si", "Si", "Si", "Si", "Sc", "Sc", "Sc"], "cartesian_positions_angstrom": [[-0.92, 7.1, -13.944], [-0.927, 3.83, -13.883], [1.436, 4.161, -13.774], [1.419, 6.746, -13.74], [-2.603, 5.475, -13.575], [0.3, 8.512, -11.948], [0.336, 2.449, -11.916], [-2.814, 5.479, -11.763], [1.664, 5.334, -10.445], [1.65, 3.19, -10.31], [-1.539, 3.117, -10.237], [-1.674, 5.15, -10.089], [-0.055, 5.801, -9.297], [-0.032, 7.736, -9.183], [-0.006, 0.655, -9.115], [0.039, 2.605, -9.128], [-0.006, 5.205, -7.376], [0.002, 8.41, -7.39], [0.012, 3.255, -7.358], [-0.01, 10.376, -7.314], [1.578, 5.832, -6.446], [-1.592, 5.826, -6.438], [1.596, 7.785, -6.43], [-1.588, 7.78, -6.419], [1.59, 5.196, -4.585], [1.596, 3.24, -4.611], [-1.59, 5.193, -4.583], [-1.595, 3.237, -4.615], [0.0, 2.599, -3.682], [0.0, 0.642, -3.682], [0.0, 7.792, -3.682], [0.0, 5.836, -3.682], [0.0, 0.002, -1.841], [0.0, 8.433, -1.841], [0.0, 5.196, -1.841], [0.0, 3.239, -1.841], [1.594, 2.599, -0.92], [-1.594, 5.836, -0.92], [-1.594, 2.599, -0.92], [1.594, 5.836, -0.92], [-1.594, 5.196, 0.92], [-1.594, 3.239, 0.92], [1.594, 5.196, 0.92], [1.594, 3.239, 0.92], [0.0, 7.792, 1.841], [0.0, 5.836, 1.841], [0.0, 2.599, 1.841], [0.0, 0.642, 1.841], [0.0, 5.196, 3.682], [0.0, 3.239, 3.682], [0.0, 0.002, 3.682], [0.0, 8.433, 3.682], [-1.592, 2.602, 4.598], [1.604, 5.839, 4.592], [1.592, 2.6, 4.6], [-1.604, 5.836, 4.598], [1.615, 5.205, 6.424], [-1.605, 5.199, 6.438], [-1.6, 3.247, 6.441], [1.595, 3.252, 6.442], [0.005, 5.832, 7.271], [-0.003, 7.779, 7.319], [0.016, 0.67, 7.407], [-0.003, 2.667, 7.403], [-0.039, 3.389, 9.211], [-0.037, 7.916, 9.248], [2.836, 5.402, 9.312], [0.056, 5.57, 9.309], [-1.823, 5.577, 10.398], [1.465, 2.696, 10.415], [-1.689, 3.308, 10.434], [-2.034, 5.571, 12.17], [0.382, 6.844, 12.52], [0.381, 4.3, 12.577], [-0.456, 2.047, 12.63], [-0.477, 9.095, 12.653], [-1.609, 3.777, 14.48], [-1.55, 7.266, 14.531], [1.652, 5.64, 14.654], [0.542, 7.363, 16.556], [-2.646, 5.492, 16.459], [2.033, 3.831, 16.531], [-0.289, 2.494, 16.549], [-0.296, 5.167, 16.504], [-1.609, 3.874, 18.556], [-1.53, 7.204, 18.387], [1.62, 5.578, 18.513]]}, "structure_relaxed_in_r2scan": {"lattice_angstrom": [[3.188, 5.194, 0.0], [-3.188, 5.194, 0.0], [-1.765, 1.782, 34.334]], "species": ["Si", "Si", "Si", "Si", "Si", "Sc", "Sc", "N", "Sc", "N", "N", "Ga", "N", "Ga", "N", "Ga", "Ga", "N", "N", "Ga", "N", "N", "Ga", "Ga", "Ga", "N", "Ga", "N", "Ga", "N", "Ga", "N", "Ga", "N", "Ga", "N", "Ga", "N", "Ga", "N", "Ga", "N", "Ga", "N", "Ga", "N", "Ga", "N", "Ga", "N", "Ga", "N", "Ga", "N", "Ga", "N", "Ga", "Ga", "N", "N", "N", "Ga", "N", "Ga", "N", "N", "Ga", "Sc", "N", "Sc", "Sc", "Si", "Si", "Si", "Si", "Si", "Sc", "Sc", "Sc", "Si", "Si", "Si", "Si", "Si", "Sc", "Sc", "Sc"], "cartesian_positions_angstrom": [[-0.877, 7.1, -13.913], [-0.887, 3.816, -13.861], [1.465, 4.17, -13.765], [1.454, 6.732, -13.714], [-2.545, 5.468, -13.541], [0.323, 8.507, -11.95], [0.368, 2.438, -11.923], [-2.75, 5.478, -11.731], [1.678, 5.341, -10.508], [1.633, 3.203, -10.276], [-1.555, 3.137, -10.182], [-1.668, 5.152, -10.083], [-0.04, 5.81, -9.292], [-0.033, 7.75, -9.186], [-0.014, 0.653, -9.112], [0.04, 2.604, -9.135], [-0.005, 5.208, -7.396], [-0.005, 8.416, -7.372], [0.008, 3.258, -7.347], [-0.02, 10.38, -7.326], [1.572, 5.838, -6.442], [-1.594, 5.828, -6.441], [1.592, 7.79, -6.434], [-1.593, 7.781, -6.422], [1.588, 5.198, -4.592], [1.596, 3.241, -4.605], [-1.59, 5.195, -4.592], [-1.595, 3.239, -4.61], [0.0, 2.599, -3.682], [0.0, 0.642, -3.682], [0.0, 7.792, -3.682], [0.0, 5.836, -3.682], [0.0, 0.002, -1.841], [0.0, 8.433, -1.841], [0.0, 5.196, -1.841], [0.0, 3.239, -1.841], [1.594, 2.599, -0.92], [-1.594, 5.836, -0.92], [-1.594, 2.599, -0.92], [1.594, 5.836, -0.92], [-1.594, 5.196, 0.92], [-1.594, 3.239, 0.92], [1.594, 5.196, 0.92], [1.594, 3.239, 0.92], [0.0, 7.792, 1.841], [0.0, 5.836, 1.841], [0.0, 2.599, 1.841], [0.0, 0.642, 1.841], [0.0, 5.196, 3.682], [0.0, 3.239, 3.682], [0.0, 0.002, 3.682], [0.0, 8.433, 3.682], [-1.593, 2.6, 4.599], [1.603, 5.841, 4.581], [1.592, 2.597, 4.6], [-1.602, 5.838, 4.585], [1.618, 5.207, 6.421], [-1.609, 5.202, 6.431], [-1.601, 3.252, 6.434], [1.598, 3.257, 6.434], [0.004, 5.832, 7.248], [-0.002, 7.777, 7.315], [0.016, 0.68, 7.381], [-0.002, 2.668, 7.39], [-0.04, 3.375, 9.203], [-0.034, 7.899, 9.242], [2.813, 5.457, 9.287], [0.04, 5.567, 9.279], [-1.859, 5.589, 10.322], [1.472, 2.713, 10.4], [-1.692, 3.295, 10.416], [-2.011, 5.574, 12.106], [0.364, 6.862, 12.554], [0.314, 4.354, 12.615], [-0.456, 2.036, 12.651], [-0.512, 9.149, 12.656], [-1.655, 3.737, 14.539], [-1.542, 7.238, 14.58], [1.674, 5.651, 14.714], [0.544, 7.316, 16.624], [-2.634, 5.475, 16.508], [2.071, 3.804, 16.577], [-0.293, 2.468, 16.595], [-0.287, 5.118, 16.541], [-1.588, 3.849, 18.629], [-1.548, 7.172, 18.45], [1.639, 5.535, 18.586]]}}], "notes_on_the_results": {"notes": ["in cell 1 one or more of the contact's atoms have at least four N neighbours, as in their nitride, which the mixed layer's thickness can miss; the barrier is that of this reacted interface", "in cell 1 the two interfaces together hold much more N than the semiconductor's formula gives, as the search could add and remove atoms; a real contact with less N to draw on could have another barrier", "at electron barriers under 0.29 eV the Fermi level is inside r²SCAN's own conduction band, whose electrons may hold the barrier up", "a negative interface energy may mean that the two crystals gain by reacting, or may come from where a free chemical potential was put in its range. The barrier is that of the arrangements found, and another search could give a different one", "the search could add or remove atoms at the chemical potentials given, as if from a reservoir, and the interface energy includes what that gained; had the two crystals been their only source, with pure elements left over, the same cells would give 0.53 J/m², or less if those elements reacted in turn"]}, "run_times": ["structure search with the learned potential PET-MAD (87 atoms): 638 s on 16 vCPUs (AMD EPYC).", "r²SCAN relaxation in our DFT code (87 atoms): 149 s on 16 vCPUs (Intel Xeon).", "r²SCAN single point in our DFT code (87 atoms): 244 s on 16 vCPUs (AMD EPYC)."]}